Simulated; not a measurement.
{"formula": "Mg2RuPt9", "space_group": "P4/mmm", "property": "magnetocrystalline anisotropy and orbital moments", "method": {"name": "r²SCAN with spin–orbit coupling, in the projected form, by second variation, summed by tetrahedra", "program": "dft", "known_error": "On 20 ferromagnetic metals in our tests, given their measured structures and orders, it had the measured easy direction for 16 and the anisotropy constant within a factor of two for 10, but another order can reverse its sign. r²SCAN has no unique form for spins that can tilt. On 60 random magnets with small cells, in the DFT code but with smearing, older PAW data and coarser k-meshes, the spin–orbit part in its multicollinear form, which we trust less, differed from the projected form's by a median of 21%, and had the other sign for 6. In the projected form, second variation came within 10% of self-consistent runs for 56 of the 58 of those that had both."}, "notes": ["In the calculated order, spins are parallel out to 11.10 Å, and opposed in 1/3 of the Ru–Ru pairs at 11.78 Å and in half at 12.42 Å. The real crystal's pattern can be another.", "With so heavy an element, second variation can be a third off a self-consistent result.", "The anisotropy is for 0 K, and includes the dipolar energy. We haven't tested the orbital moments against measurements.", "An element's sites are numbered as they come in the structure.", "The remaining notes are on the crystal's structure and ground state.", "The magnetic orders were compared without spin–orbit coupling, which is strong on Ru, and can change which is lowest.", "r²SCAN can give a metal moments that are too large, or that the real one lacks, and can choose the wrong order."], "structure": {"cell": {"a": 3.925, "c": 11.791}, "sites": [["Mg", "2g", 0, 0, 0.3357], ["Ru", "1a", 0, 0, 0], ["Pt", "1c", 0.5, 0.5, 0], ["Pt", "2e", 0, 0.5, 0.5], ["Pt", "2h", 0.5, 0.5, 0.3335], ["Pt", "4i", 0, 0.5, 0.1657]], "relaxed_in": "r²SCAN", "starting_structure": "a calculated one from the Alexandria database"}, "values": {"anisotropy_constant_MJ_per_m3": -1.67, "anisotropy_energy_meV_per_magnetic_atom": -1.9, "easy_plane_at_right_angles_to": "c", "direction_is_clear_of_the_k_point_error": true, "orbital_moments_μB": {"spins along c": {"Ru": 0.07, "Pt1": 0.065, "Pt3": 0.014, "Pt4": 0.034}, "spins along a": {"Ru": 0.048, "Pt1": 0.053, "Pt3": 0.015, "Pt4": 0.044}}}, "ground_state": {"method": "r²SCAN", "program": "dft", "energy_above_hull_meV_per_atom": 16, "magnetic_order": "antiferromagnetic"}, "notes_on_the_results": {"notes": ["Spin–orbit coupling is added to the collinear state by second variation. In r²SCAN the spin moments within atomic spheres are Ru ±1.89, Pt1 ±0.31, Pt3 ±0.08, Pt4 ±0.24 μB. The magnetic atoms are taken to be those of Ru.", "The spins lie in the plane at right angles to c. Along c they cost 1.89 meV per magnetic atom more, so K = −1.67 MJ/m³, to within about 0.12 from the k-points and how they are summed.", "In meV per magnetic atom, the energy along a less that along c is made of −1.58 from spin–orbit coupling in second variation with smearing, −0.28 from removing the smearing and −0.04 from the dipolar fields between the atoms (without a sample's shape). Half the change in each element's spin–orbit energy is Mg +0.00, Ru +1.56, Pt −3.44. That splits what two elements cause together equally between them, and would add up to the first part if second order were exact.", "Orbital moments are means over a site's atoms, projected on orthogonalised (Löwdin) atomic orbitals, in second variation, and positive where parallel to the atom's spin.", "The dipolar part is summed over the spin density of the run without spin–orbit coupling. It leaves out each atom's field on itself, taking an atom to be all the points that lie nearest to it.", "In its projected form, r²SCAN sees the spin density only along the direction that is being tested, so a tilt of the spins away from that direction has no exchange field.", "The moments in this calculation differ from the ground state's by up to 0.11 μB, so it may be in another electronic state, with another anisotropy.", "The finest k-mesh has 2,646 points. The directions' energies are summed on it by tetrahedra, which have no smearing but converge more slowly with the k-mesh. The density, the spin and orbital moments and the elements' shares have a Gaussian smearing of 0.1 eV. The PAW data and the cutoff, of 627 eV, are the defaults of the DFT code."]}, "run_times": {"this_property": ["r²SCAN single point (24 atoms, 98 k-points, spin-polarised): 87 s on 8 vCPUs (Intel Xeon).", "NumPy and SciPy, dipolar sum over the spin density: 26 s on 8 vCPUs (Intel Xeon).", "r²SCAN single point with force-theorem magnetic anisotropy, continued from the converged state, 3 runs (24 atoms, 98 k-points, spin-polarised): from 2.9 min to 18 min (2,646-point k-mesh for the non-self-consistent bands) on 8 vCPUs (Intel Xeon), summing to 30 min.", "Together these used 4.2 vCPU-hours."]}}